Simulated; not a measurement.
{"formula": "CeAuSn", "space_group": "P6_3mc", "property": "vacancy", "of": {"defect": "Ce vacancy", "charge": 0}, "method": {"name": "r²SCAN supercell, relaxed in a fixed cell", "program": "dft", "known_error": "In 25 pure metals the vacancy's energy was 0.3 eV from the measured one on average and up to 1.1 eV off, and five vacancies other than O's in compounds with a gap were 0.2 to 1.1 eV too low; no alloy or metallic compound was checked, and of magnetic compounds only two oxides, whose O vacancies were 0.3 and 0.9 eV too high."}, "notes": ["Only the neutral defect was calculated, though in a crystal with a gap a charged one may cost less.", "The values leave out spin–orbit coupling.", "The remaining notes are on the crystal's structure and ground state.", "r²SCAN leaves the 4f electron of trivalent Ce at the Fermi level, which can make an insulator a metal. A partly filled 4f shell has several states in r²SCAN, and a calculation can end in one that is up to 0.1 eV per atom above the lowest.", "The ground state's two gaps alone don't show whether spin–orbit coupling has inverted the bands.", "In our tests on intermetallic compounds and pnictides of trivalent Ce, HSE06 closed so narrow a gap in about half, and widened it in most others. So the gap in r²SCAN can be too wide as well as too narrow, and the crystal may be a metal.", "r²SCAN can choose the wrong magnetic order, or give one to a crystal that really has none."], "caution": "Some of these results are doubtful; see the notes after them.", "values": {"formation_energy_with_its_atom_put_in_its_element_eV": null, "element_as": null, "change_of_net_moment_muB": null}, "structure": {"cell": {"a": 4.76, "c": 7.773}, "sites": [["Ce", "2a", 0, 0, 0], ["Au", "2b", "1/3", "2/3", 0.1907], ["Sn", "2b", "1/3", "2/3", 0.7768]], "relaxed_in": "r²SCAN", "starting_structure": "a measured one from the Crystallography Open Database"}, "ground_state": {"method": "r²SCAN", "program": "dft", "energy_above_hull_meV_per_atom": 0, "magnetic_order": "antiferromagnetic", "kind_of_order_is_decided_in_this_method": false}, "notes_on_the_results": {"notes": ["Those differ slightly, which adds to the error of any difference between the runs, and can by itself fail a check.", "Its energy isn't settled. The electrons or holes that it frees crowd the bands of so small a supercell, which can make its energy far too high. It changes the moments of atoms over 5.7 Å away by up to 2.0 μB, so the supercell has left the crystal's magnetic state. In a supercell of 72 atoms that repeats every 11.3 Å, the calculation gave 2.84 eV for the vacancy, against fcc Ce (space group Fm-3m). That is after 0.64 eV was taken off, by an estimate, for electrons or holes that crowd the bands. The cell's net moment changed by 11.43 μB. A lone vacancy's energy in this crystal may be very different, so nothing here counts as a value. A learned potential (PET-OMat) gave DFT its first guess.", "The remaining notes are on the crystal's structure and ground state.", "The magnetic order is undecided, since the states that were compared may fill their orbitals differently."]}, "run_times": {"this_property": ["The learned potential PET-OMat, relaxations of a supercell with a vacancy (71 atoms, 1 defect position): 34 s on 16 vCPUs (Intel Xeon).", "r²SCAN relaxation in a fixed cell, with its SCF unconverged (71 atoms, 8 k-points, spin-polarised): 36 min on 16 vCPUs (AMD EPYC).", "r²SCAN relaxation in a fixed cell (71 atoms, 8 k-points, spin-polarised, 4 steps): 4.8 h on 32 vCPUs (Intel Xeon).", "r²SCAN single point, with its SCF unconverged, 2 runs (71 atoms, 8 k-points, spin-polarised): 37 to 47 min each on 16 vCPUs (AMD EPYC).", "r²SCAN single point, with its SCF unconverged (71 atoms, 32 k-points, spin-polarised): 1.7 h on 32 vCPUs (Intel Xeon).", "r²SCAN single point, 2 runs (71 atoms, spin-polarised): 95 min (32 k-points) and 3.6 h (8 k-points) on 32 vCPUs.", "r²SCAN single point (71 atoms, 8 k-points, spin-polarised): 69 min on 16 vCPUs (AMD EPYC).", "r²SCAN single point (12 atoms, 192 k-points, spin-polarised): 35 s on 16 vCPUs (Intel Xeon).", "r²SCAN single point (12 atoms, 48 k-points, spin-polarised): 31 s on 4 vCPUs (Intel Xeon).", "r²SCAN single point, out of memory (71 atoms, 8 k-points, spin-polarised): 3 s on 16 vCPUs (AMD EPYC).", "r²SCAN single point, out of memory (71 atoms, 32 k-points, spin-polarised): 4 s on 32 vCPUs (Intel Xeon).", "r²SCAN relaxation in a fixed cell (72 atoms, 8 k-points, spin-polarised, 4 steps): 2.2 min on 16 vCPUs (AMD EPYC).", "Together these used 426 vCPU-hours.", "Its runs, timed or not, include those on the perfect crystal, but not any shared ones behind its element's energy."]}}